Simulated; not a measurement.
{"material": "amorphous Al₀.₉Ge₀.₁O₁.₅₅ on Ge", "family": "amorphous insulators on silicon, germanium and other cubic channels", "design": {"channel": "Ge", "host": "Al", "guest": "Ge", "share": 0.1, "nitrogen": 0}, "what": "one cell of amorphous Al₀.₉Ge₀.₁O₁.₅₅", "formula": "Al44Ge5O76", "method": "Quenched from the melt with the learned potential PET-MAD, which also gave the vibrations, and relaxed with its cell in r²SCAN (our DFT code). The gap with vibrations is from one snapshot, so its difference from the gap at rest is noisy. A gap is at Γ. It passes over one filled level for every 20 anions, and up to as many empty ones that are spread over fewer than ten atoms. Our DFT code is version 0.2.0, and VASP is version 6.6.1, in our patched build r10. PET-MAD gives forces in two ways, as the gradient of its energy and by a quicker direct prediction, which needn't agree with it. This cell was quenched with the gradient, and the glasses in the method's own check against measurements with the direct forces. The optical permittivity is from r²SCAN in VASP.", "check_against_measurements": {"summary": "This method failed its check, against internal photoemission from one group on 12 channels and photoemission from seven groups on silicon. Between channels, a change in the insulator's conduction edge over the channel's valence edge was 0.68 eV off (root mean square), where 0.5 was allowed and predicting no change gives 0.70. A change of insulator was 0.69 eV off for electrons, against 0.64, and 0.87 for holes, against 0.92. Without silica, both were about twice as far off as predicting no change. Against internal photoemission, the conduction edges of insulators other than silica lay 0.5 eV too low on silicon, on average, and 0.5 eV too high on germanium. Barriers for holes were 0.7 eV too high on average, and Al₂O₃'s and HfO₂'s on silicon 0.9 to 2.3 eV too high. Nine of the alloy channels weren't compared, SiGe among them. The channel's gap, which the barrier for electrons subtracts, is unchecked, as are the density, the permittivity and the bonds.", "properties": {}}, "caveats": ["By our own rule, a cell is partly crystallised if its cations' strongest Bragg peak is over half a perfect crystal's. Glassy ones have 0.15 to 0.4 of it, and some lie between.", "The hybrid's gaps of these glasses can miss those of real films by about 2 eV either way. Silica's is 9.9 eV against a measured 8.9 (Afanas'ev and Stesmans, 2000)."], "quench_ps": 14.7, "partly_crystallised": false, "density_g_cm3": 3.147, "optical_permittivity_zz": 2.691, "gap_ev": {"r2scan": 4.394, "hse06": 5.504, "dielectric_dependent_pbe0": 7.492, "dielectric_dependent_pbe0_with_vibrations": 7.157}, "cations": {"Al": {"anions_around": 4.409, "median_bond_angstrom": 1.798}, "Ge": {"anions_around": 4.4, "median_bond_angstrom": 1.764}}, "largest_force_left_ev_angstrom": 0.042, "structure_from_learned_potential": {"lattice_angstrom": [[11.349, 0.0, 0.0], [0.0, 11.349, 0.0], [0.0, 0.0, 11.349]], "sites_fractional": [["O", 0.4551, 0.0979, 0.9286], ["O", 0.2073, 0.5178, 0.8745], ["O", 0.1247, 0.7585, 0.7486], ["O", 0.8941, 0.6795, 0.1404], ["O", 0.4694, 0.7184, 0.5383], ["O", 0.3983, 0.4707, 0.4606], ["O", 0.1461, 0.9665, 0.8666], ["Al", 0.7278, 0.6778, 0.7841], ["O", 0.0014, 0.6212, 0.3695], ["O", 0.0136, 0.146, 0.9723], ["O", 0.2815, 0.5798, 0.6323], ["O", 0.2001, 0.0099, 0.2868], ["O", 0.3522, 0.7004, 0.7945], ["O", 0.4328, 0.1425, 0.6993], ["Al", 0.8709, 0.0529, 0.7493], ["O", 0.8653, 0.2012, 0.7969], ["Al", 0.2411, 0.1163, 0.189], ["Al", 0.02, 0.9887, 0.9539], ["Ge", 0.4047, 0.5318, 0.3142], ["Al", 0.2687, 0.4536, 0.5481], ["O", 0.3542, 0.9351, 0.8249], ["Al", 0.0155, 0.5496, 0.5177], ["Al", 0.6858, 0.5888, 0.3177], ["Al", 0.3298, 0.4328, 0.9262], ["Al", 0.0875, 0.5096, 0.9766], ["Ge", 0.7283, 0.9611, 0.957], ["Al", 0.1298, 0.7577, 0.0783], ["O", 0.8638, 0.7639, 0.7921], ["O", 0.3378, 0.083, 0.4734], ["Al", 0.723, 0.2278, 0.7358], ["Al", 0.7519, 0.4608, 0.9514], ["Al", 0.9791, 0.801, 0.6922], ["O", 0.7426, 0.087, 0.6621], ["O", 0.6128, 0.4912, 0.8705], ["Al", 0.4071, 0.3059, 0.143], ["Ge", 0.3827, 0.7711, 0.4158], ["Al", 0.2907, 0.0569, 0.9051], ["O", 0.4807, 0.8625, 0.3446], ["O", 0.8722, 0.9835, 0.8862], ["O", 0.0716, 0.9551, 0.4432], ["Al", 0.5775, 0.1774, 0.9844], ["O", 0.2479, 0.316, 0.618], ["Al", 0.5775, 0.821, 0.5991], ["O", 0.1415, 0.2332, 0.1643], ["Ge", 0.5328, 0.3966, 0.5371], ["O", 0.9089, 0.8385, 0.3195], ["Al", 0.7663, 0.5258, 0.5427], ["O", 0.9851, 0.6019, 0.9069], ["O", 0.2288, 0.1914, 0.8486], ["O", 0.2721, 0.8447, 0.4856], ["Al", 0.4331, 0.6361, 0.6722], ["Al", 0.9215, 0.5337, 0.777], ["O", 0.1118, 0.5991, 0.1039], ["Al", 0.7142, 0.3525, 0.1607], ["Al", 0.1127, 0.2819, 0.5121], ["O", 0.7689, 0.4603, 0.2755], ["O", 0.6639, 0.4889, 0.0844], ["O", 0.8486, 0.0654, 0.444], ["O", 0.0001, 0.4297, 0.2404], ["Al", 0.0998, 0.3157, 0.2828], ["O", 0.7804, 0.8405, 0.0391], ["O", 0.8905, 0.4479, 0.4953], ["Al", 0.901, 0.7274, 0.4242], ["Al", 0.9816, 0.0487, 0.5259], ["O", 0.4112, 0.5439, 0.9941], ["O", 0.6902, 0.7427, 0.2661], ["O", 0.7694, 0.6468, 0.4448], ["O", 0.4012, 0.3577, 0.8121], ["Al", 0.8252, 0.0878, 0.2825], ["Al", 0.3574, 0.2157, 0.3898], ["O", 0.6385, 0.3285, 0.6507], ["O", 0.9605, 0.0367, 0.2157], ["O", 0.6254, 0.2546, 0.8544], ["O", 0.1285, 0.448, 0.4853], ["O", 0.6423, 0.4733, 0.4663], ["Al", 0.2301, 0.98, 0.4356], ["O", 0.9484, 0.9559, 0.6541], ["O", 0.6927, 0.0864, 0.0339], ["Al", 0.3196, 0.2449, 0.7373], ["O", 0.0609, 0.16, 0.5877], ["Al", 0.8804, 0.367, 0.3436], ["O", 0.6868, 0.8713, 0.4971], ["O", 0.7637, 0.6259, 0.9293], ["Al", 0.6333, 0.8722, 0.34], ["O", 0.3752, 0.1821, 0.2373], ["O", 0.6321, 0.9476, 0.8398], ["O", 0.3527, 0.4169, 0.2336], ["Al", 0.9208, 0.2778, 0.9318], ["O", 0.2531, 0.7688, 0.9825], ["Al", 0.1546, 0.2283, 0.9995], ["O", 0.0132, 0.8329, 0.0023], ["O", 0.8062, 0.3297, 0.0332], ["Al", 0.5703, 0.5784, 0.0022], ["O", 0.4673, 0.2647, 0.4897], ["O", 0.5581, 0.2815, 0.1043], ["Al", 0.5524, 0.3843, 0.7806], ["O", 0.3024, 0.3203, 0.0272], ["O", 0.7912, 0.2431, 0.2653], ["O", 0.5912, 0.0813, 0.4576], ["O", 0.4979, 0.49, 0.6626], ["O", 0.0449, 0.5385, 0.6822], ["O", 0.2342, 0.0777, 0.0449], ["O", 0.8604, 0.4113, 0.8449], ["O", 0.9973, 0.2691, 0.3921], ["Al", 0.8072, 0.8141, 0.1943], ["Al", 0.2319, 0.8388, 0.8339], ["O", 0.5102, 0.9518, 0.6406], ["Al", 0.1779, 0.6079, 0.7445], ["Al", 0.7164, 0.0284, 0.5185], ["O", 0.0586, 0.3586, 0.9705], ["Al", 0.4905, 0.0069, 0.7931], ["O", 0.3173, 0.657, 0.3336], ["O", 0.9678, 0.7155, 0.5624], ["O", 0.7922, 0.568, 0.6886], ["Al", 0.8886, 0.7225, 0.975], ["O", 0.7285, 0.9633, 0.2556], ["O", 0.5969, 0.7163, 0.7118], ["Ge", 0.0456, 0.9279, 0.2843], ["Al", 0.4735, 0.0866, 0.5567], ["Al", 0.3885, 0.6964, 0.9481], ["O", 0.5324, 0.7258, 0.9852], ["O", 0.2147, 0.2711, 0.3872], ["Al", 0.9984, 0.5859, 0.2178], ["O", 0.5406, 0.5734, 0.2725], ["O", 0.1204, 0.8109, 0.2199]]}, "structure_after_r2scan": {"lattice_angstrom": [[11.313, 0.045, -0.271], [0.045, 11.312, -0.159], [-0.271, -0.159, 11.416]], "sites_fractional": [["O", 0.4506, 0.0984, 0.9309], ["O", 0.209, 0.5179, 0.8771], ["O", 0.122, 0.7569, 0.7475], ["O", 0.8993, 0.6788, 0.1345], ["O", 0.4584, 0.7175, 0.5388], ["O", 0.3995, 0.4773, 0.4794], ["O", 0.1411, 0.968, 0.8644], ["Al", 0.7317, 0.6852, 0.7703], ["O", 0.0072, 0.6214, 0.3697], ["O", 0.013, 0.1504, 0.975], ["O", 0.2768, 0.5816, 0.6392], ["O", 0.1934, 0.0051, 0.2764], ["O", 0.3511, 0.7058, 0.8009], ["O", 0.4248, 0.1435, 0.7027], ["Al", 0.8768, 0.0554, 0.7483], ["O", 0.8638, 0.2044, 0.7994], ["Al", 0.24, 0.1113, 0.1871], ["Al", 0.0222, 0.992, 0.9561], ["Ge", 0.4199, 0.519, 0.3323], ["Al", 0.2678, 0.4538, 0.5537], ["O", 0.3476, 0.9389, 0.8175], ["Al", 0.0143, 0.5497, 0.5177], ["Al", 0.6924, 0.5831, 0.261], ["Al", 0.3346, 0.438, 0.9371], ["Al", 0.0903, 0.5125, 0.9741], ["Ge", 0.7324, 0.9646, 0.9519], ["Al", 0.134, 0.758, 0.0803], ["O", 0.8647, 0.7706, 0.7836], ["O", 0.3382, 0.0893, 0.4625], ["Al", 0.7169, 0.2194, 0.741], ["Al", 0.7586, 0.4765, 0.9649], ["Al", 0.9777, 0.8025, 0.6881], ["O", 0.744, 0.0823, 0.6607], ["O", 0.6102, 0.4813, 0.8996], ["Al", 0.4178, 0.2905, 0.1494], ["Ge", 0.3761, 0.7603, 0.4064], ["Al", 0.2866, 0.059, 0.9027], ["O", 0.475, 0.8451, 0.3354], ["O", 0.8731, 0.9867, 0.8835], ["O", 0.0749, 0.9642, 0.4388], ["Al", 0.5791, 0.1718, 0.983], ["O", 0.2457, 0.3191, 0.6238], ["Al", 0.5688, 0.8242, 0.5922], ["O", 0.1463, 0.2353, 0.1644], ["Ge", 0.5333, 0.3969, 0.556], ["O", 0.9069, 0.8353, 0.3185], ["Al", 0.7623, 0.5295, 0.5227], ["O", 0.9904, 0.6084, 0.9029], ["O", 0.2266, 0.1975, 0.8528], ["O", 0.2667, 0.8425, 0.4662], ["Al", 0.4297, 0.6414, 0.6771], ["Al", 0.9154, 0.5343, 0.7746], ["O", 0.1188, 0.5983, 0.1045], ["Al", 0.7209, 0.3241, 0.1637], ["Al", 0.1152, 0.2813, 0.5111], ["O", 0.7586, 0.4374, 0.2741], ["O", 0.6838, 0.5361, 0.1006], ["O", 0.8457, 0.0589, 0.4439], ["O", 0.9993, 0.4308, 0.2402], ["Al", 0.0984, 0.3147, 0.2825], ["O", 0.7862, 0.8438, 0.032], ["O", 0.8903, 0.4491, 0.4873], ["Al", 0.8976, 0.7215, 0.4157], ["Al", 0.9831, 0.0495, 0.5266], ["O", 0.4126, 0.5559, 0.0043], ["O", 0.6873, 0.7415, 0.2402], ["O", 0.7668, 0.638, 0.4144], ["O", 0.4012, 0.3589, 0.8241], ["Al", 0.8224, 0.0746, 0.2831], ["Al", 0.3649, 0.2287, 0.3814], ["O", 0.6326, 0.3259, 0.6669], ["O", 0.9504, 0.0217, 0.209], ["O", 0.6239, 0.2454, 0.8588], ["O", 0.1266, 0.4475, 0.4878], ["O", 0.636, 0.4574, 0.4737], ["Al", 0.2337, 0.9832, 0.4253], ["O", 0.9539, 0.9583, 0.6525], ["O", 0.6989, 0.0868, 0.0377], ["Al", 0.3156, 0.2484, 0.7438], ["O", 0.0577, 0.1671, 0.5887], ["Al", 0.8824, 0.3637, 0.3434], ["O", 0.6769, 0.8681, 0.4903], ["O", 0.7691, 0.632, 0.913], ["Al", 0.6274, 0.8581, 0.3288], ["O", 0.38, 0.1661, 0.2341], ["O", 0.6284, 0.9564, 0.837], ["O", 0.3986, 0.3758, 0.2772], ["Al", 0.9193, 0.2843, 0.9339], ["O", 0.253, 0.7769, 0.9863], ["Al", 0.155, 0.2317, 0.0017], ["O", 0.0173, 0.8372, 0.0046], ["O", 0.8049, 0.3379, 0.0372], ["Al", 0.5705, 0.5923, 0.0092], ["O", 0.4598, 0.2668, 0.506], ["O", 0.5679, 0.2792, 0.1058], ["Al", 0.5521, 0.3827, 0.7952], ["O", 0.3096, 0.3308, 0.0409], ["O", 0.7969, 0.2265, 0.2624], ["O", 0.5869, 0.0896, 0.4623], ["O", 0.4991, 0.4946, 0.6813], ["O", 0.0389, 0.5367, 0.6833], ["O", 0.2338, 0.08, 0.0414], ["O", 0.8592, 0.4199, 0.8546], ["O", 0.0, 0.2653, 0.3867], ["Al", 0.8059, 0.8175, 0.1868], ["Al", 0.23, 0.8397, 0.8337], ["O", 0.5038, 0.9566, 0.6351], ["Al", 0.1735, 0.6052, 0.7478], ["Al", 0.7127, 0.026, 0.514], ["O", 0.0602, 0.3624, 0.9727], ["Al", 0.4829, 0.0098, 0.7881], ["O", 0.3151, 0.6353, 0.3295], ["O", 0.9591, 0.714, 0.5589], ["O", 0.7884, 0.5693, 0.6754], ["Al", 0.8932, 0.7269, 0.9708], ["O", 0.7193, 0.9573, 0.2551], ["O", 0.5943, 0.7252, 0.7085], ["Ge", 0.0434, 0.9211, 0.2835], ["Al", 0.4695, 0.0974, 0.5567], ["Al", 0.3889, 0.7066, 0.954], ["O", 0.5339, 0.7386, 0.9883], ["O", 0.2172, 0.2754, 0.3872], ["Al", 0.009, 0.5891, 0.2175], ["O", 0.5402, 0.579, 0.2799], ["O", 0.1178, 0.7989, 0.2254]]}, "run_times": ["r²SCAN and HSE06 on the channel's crystal in our DFT code (8 atoms): 44 s on 16 vCPUs (Intel Xeon).", "melt and quench of the insulator on the channel with PET-MAD, 10 runs (257 atoms): 983 to 1,612 s each on 16 vCPUs (AMD EPYC).", "r²SCAN relaxation of the stack in our DFT code, 10 runs (257 atoms): 194 to 451 s each on 16 vCPUs (AMD EPYC, Intel Xeon).", "melt, quench and vibrations of the glass with PET-MAD, on its energy's gradient, 6 runs (125 atoms): 3,855 to 4,158 s each on 4 vCPUs (AMD EPYC).", "r²SCAN relaxation of the glass in our DFT code, 6 runs (125 atoms): 83 to 126 s each on 16 vCPUs (AMD EPYC).", "levels of the glass in our DFT code, once with HSE06 and twice with dielectric-dependent PBE0, 6 runs (125 atoms): 163 to 224 s each on 16 vCPUs (AMD EPYC)."]}